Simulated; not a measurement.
{"material": "Pm-3m NbO(100) on Pmmn Cu₃Al(021)", "family": "joints between two conductors", "design": {"substrate": "Cu3Al", "film": "NbO", "fit": 1}, "method": "One abrupt interface between two stoichiometric slabs in vacuum, at 0 K, with the film strained to the substrate. Indices are on the axes of each space group's standard setting. Each crystal was relaxed beforehand in r²SCAN+rVV10 in VASP. The learned potential PET-MAD ranked its faces and endings, and with D3 chose the arrangement, and but for magnetic metals and some other magnets set the film's thinning and inner displacements and each slab's far face, which DFT holds as they are. r²SCAN+rVV10 in our DFT code (PAW, 480 eV, dipole correction) relaxed up to 6 Å on each side of the interface, and the same atoms of each slab alone, for up to three pairs of endings. The values are those of the pair with the highest work of separation less the cost of its two cuts, which is the potential's less what the bare slabs gain in DFT.", "check_against_measurements": {"summary": "The works were compared with published values for 30 pairs. The 6 pairs of solid elements, whose values rest on estimated surface energies, were 0.27 J/m² off (root mean square), but the 24 of a metal on a carbide, nitride or boride, mostly measured as liquid drops and then raised by 28% (the median by which the solid metals' calculated surface energies exceed their liquids' measured surface tensions), were 1.3 J/m² too high on average, and their differences hardly beat predicting none (1.15 against 1.26 J/m²). The work functions of 41 faces, nearly all of elements, were 0.31 eV off, and 0.11 eV too low on average. Works between other compounds, and the distance, are unchecked. About a fifth of the library was added after this comparison: most of its magnets, ordered alloys and semimetals, every crystal of over 24 atoms, and those with Pr, Nd or a noble gas.", "properties": {"work of separation": {"bar": "missed, with an error in a change of 1.18 J/m², against a bar of 0.45 and 1.44 for predicting no change", "least_change_taken_as_resolved": "1.45 J/m²"}, "contact potential": {"bar": "missed, with an error in a change of 0.41 eV, against a bar of 0.30 and 0.82 for predicting no change", "least_change_taken_as_resolved": "0.45 eV"}}}, "warnings": ["Nothing tests how far the two crystals would react in time, or whether this interface could be grown. Other faces, endings or oxygen contents can give very different values."], "substrate": {"formula": "Cu3Al", "space_group": "Pmmn", "lattice_lengths_A": [4.175, 5.096, 4.498], "face": "(021)", "cells_in_the_ending": 1, "outer_planes_before_relaxing": "Cu₃Al, Cu₃Al at 0.7 Å, Cu₃Al at 2.2 Å, Cu₃Al at 2.9 Å", "on_the_relaxed_bare_face": "each element's outermost atom lies at a depth of 0.0 Å for Al and 0.0 Å for Cu", "bare_work_function_eV": 4.74}, "film": {"formula": "NbO", "space_group": "Pm-3m", "lattice_lengths_A": [4.208, 4.208, 4.208], "face": "(100)", "cells_in_the_ending": 1, "outer_planes_before_relaxing": "Nb₂O, NbO₂ at 2.1 Å", "on_the_relaxed_bare_face": "each element's outermost atom lies at a depth of 0.0 Å for O and 0.6 Å for Nb", "note": "The lattice lengths are the unstrained crystal's, and the bare levels the strained film's.", "bare_work_function_eV": 3.04}, "fit": "5 cells of NbO(100) on 2 of Cu₃Al(021), with [010] along [100], in 86.3 Å² and 186 atoms; the film is strained by −0.8% and −1.7% in the plane and +0.6% along its normal", "values": {"work_of_separation_J_per_m2": 3.29, "shortest_distance_across_A": 2.5, "contact_potential_eV": -1.7}, "standard_errors": {}, "definitions": {"work_of_separation_J_per_m2": "The energy to part the interface into two relaxed slabs, with the film still strained.", "shortest_distance_across_A": "The shortest distance between an atom of the substrate and one of the film.", "contact_potential_eV": "The film's work function less the substrate's, on the bare faces that join."}, "search": ["the learned potential PET-MAD, with D3's dispersion, relaxed 32 placings of 2 pairs of endings, and has a work of separation of 3.42 J/m² for this one", "Cu₃Al ends, before relaxing and in one cell of its face, in Cu₃Al, Cu₃Al at 0.7 Å, Cu₃Al at 2.2 Å, Cu₃Al at 2.9 Å", "NbO ends, before relaxing and in one cell of its face, in Nb₂O, NbO₂ at 2.1 Å"], "other_endings": [], "bonding": "shortest distance across 2.50 Å (Nb–Cu, the film's atom first); contacts within 1.17 times their covalent radii and 0.7 Å of both atoms' shortest: Nb–Cu 26.6 per nm² at 2.50–3.35 Å, Nb–Al 9.3 per nm² at 2.64–3.12 Å", "structure": {"cell_A": [[4.175, 0.0, 0.0], [0.0, 20.679, 0.0], [0.0, 0.0, 38.4]], "symbols": "Cu Cu Al Cu Cu Al Cu Cu Cu Cu Al Cu Cu Al Cu Cu Cu Cu Al Cu Cu Al Cu Cu Cu Cu Al Cu Cu Al Cu Cu Cu Cu Al Cu Cu Al Cu Cu Cu Cu Al Cu Cu Al Cu Cu Cu Cu Al Cu Cu Al Cu Cu Cu Cu Al Cu Cu Al Cu Cu Cu Cu Al Cu Cu Al Cu Cu Cu Cu Al Cu Cu Al Cu Cu Cu Cu Al Cu Cu Al Cu Cu Cu Cu Al Cu Cu Al Cu Cu Nb O O Nb Nb O Nb O O Nb Nb O Nb O O Nb Nb O Nb O O Nb Nb O Nb O O Nb Nb O Nb O O Nb Nb O Nb O O Nb Nb O Nb O O Nb Nb O Nb O O Nb Nb O Nb O O Nb Nb O Nb O O Nb Nb O Nb O O Nb Nb O Nb O O Nb Nb O Nb O O Nb Nb O Nb O O Nb Nb O", "substrate_atoms": 96, "positions_from_the_learned_potential_A": [[4.17, 3.38, 7.04], [4.17, 5.96, 7.05], [4.17, 8.54, 6.99], [4.17, 0.77, 7.07], [2.09, 9.83, 7.62], [2.08, 2.07, 7.53], [2.09, 4.67, 7.63], [2.09, 7.24, 7.62], [0.0, 9.83, 9.19], [4.17, 2.07, 9.19], [4.17, 4.67, 9.16], [4.17, 7.25, 9.2], [2.09, 5.96, 9.86], [2.09, 8.54, 9.85], [2.09, 0.8, 9.85], [2.09, 3.35, 9.84], [0.0, 5.95, 11.35], [0.0, 8.54, 11.37], [4.18, 0.79, 11.36], [4.17, 3.37, 11.35], [2.09, 2.1, 12.05], [2.09, 4.68, 12.05], [2.09, 7.27, 12.06], [2.09, 9.84, 12.06], [0.0, 2.05, 13.55], [0.0, 4.62, 13.55], [0.0, 7.2, 13.55], [0.0, 9.79, 13.56], [2.09, 8.52, 14.24], [2.09, 0.79, 14.24], [2.09, 3.33, 14.24], [2.09, 5.94, 14.23], [0.0, 8.52, 15.75], [0.0, 0.81, 15.74], [4.17, 3.33, 15.78], [4.17, 5.95, 15.76], [2.09, 4.63, 16.33], [2.09, 7.27, 16.44], [2.09, 9.78, 16.4], [2.09, 2.04, 16.56], [0.0, 4.69, 17.91], [0.0, 7.25, 18.04], [0.0, 9.76, 18.04], [0.0, 2.09, 18.25], [2.09, 0.65, 18.76], [2.09, 3.54, 18.63], [2.09, 5.93, 18.41], [2.09, 8.48, 18.83], [4.17, 13.72, 7.04], [4.17, 16.3, 7.05], [4.17, 18.88, 6.99], [4.17, 11.11, 7.07], [2.09, 20.17, 7.62], [2.08, 12.41, 7.53], [2.09, 15.0, 7.63], [2.09, 17.58, 7.62], [0.0, 20.17, 9.19], [4.17, 12.41, 9.19], [4.17, 15.01, 9.16], [4.17, 17.59, 9.2], [2.09, 16.3, 9.86], [2.09, 18.88, 9.85], [2.09, 11.14, 9.85], [2.09, 13.69, 9.84], [0.0, 16.29, 11.35], [0.0, 18.88, 11.37], [4.18, 11.13, 11.36], [4.17, 13.71, 11.35], [2.09, 12.44, 12.05], [2.09, 15.02, 12.05], [2.09, 17.61, 12.06], [2.09, 20.18, 12.06], [0.0, 12.38, 13.55], [0.0, 14.96, 13.55], [0.0, 17.54, 13.55], [0.0, 20.13, 13.56], [2.09, 18.85, 14.23], [2.09, 11.09, 14.22], [2.09, 13.71, 14.25], [2.09, 16.25, 14.28], [0.0, 18.84, 15.78], [4.17, 11.07, 15.73], [0.0, 13.72, 15.78], [0.0, 16.23, 15.79], [2.09, 14.99, 16.55], [2.09, 17.51, 16.43], [2.09, 20.19, 16.33], [2.09, 12.4, 16.33], [0.01, 14.97, 18.24], [0.0, 17.53, 18.01], [0.0, 20.24, 17.9], [0.0, 12.32, 17.87], [2.09, 11.08, 18.42], [2.09, 13.48, 18.58], [2.09, 16.43, 18.85], [2.09, 18.92, 18.37], [2.1, 16.69, 31.27], [2.09, 18.76, 31.41], [0.0, 16.69, 31.4], [0.0, 16.69, 29.37], [2.09, 18.74, 29.37], [0.01, 18.75, 29.18], [2.09, 16.69, 27.09], [2.09, 18.76, 27.17], [0.0, 16.68, 27.17], [4.18, 16.68, 25.07], [2.09, 18.74, 25.07], [0.0, 18.76, 25.06], [2.09, 16.7, 22.99], [2.08, 18.76, 22.95], [0.0, 16.71, 22.94], [4.17, 16.69, 20.77], [2.09, 18.62, 20.84], [0.0, 18.76, 20.97], [2.1, 12.56, 31.27], [2.09, 14.62, 31.41], [0.0, 12.55, 31.4], [0.0, 12.55, 29.37], [2.09, 14.61, 29.37], [0.01, 14.62, 29.18], [2.09, 12.55, 27.09], [2.09, 14.62, 27.17], [0.0, 12.55, 27.17], [0.0, 12.55, 25.01], [2.09, 14.57, 25.06], [0.0, 14.62, 25.04], [2.09, 12.55, 22.91], [2.08, 14.63, 22.98], [0.0, 12.54, 22.86], [4.16, 12.61, 20.58], [2.09, 14.74, 20.88], [0.01, 14.64, 21.08], [2.1, 8.42, 31.27], [2.09, 10.48, 31.41], [0.0, 8.42, 31.4], [0.0, 8.42, 29.37], [2.09, 10.47, 29.37], [0.01, 10.48, 29.18], [2.09, 8.41, 27.09], [2.09, 10.48, 27.17], [0.0, 8.41, 27.17], [0.0, 8.42, 25.07], [2.09, 10.51, 25.05], [0.0, 10.49, 25.04], [2.09, 8.42, 22.93], [2.08, 10.49, 22.95], [0.01, 8.42, 22.94], [4.17, 8.41, 20.8], [2.09, 10.33, 20.85], [0.0, 10.51, 20.94], [2.1, 4.28, 31.27], [2.09, 6.35, 31.41], [0.0, 4.28, 31.4], [0.0, 4.28, 29.37], [2.09, 6.34, 29.37], [0.01, 6.35, 29.18], [2.09, 4.28, 27.09], [2.09, 6.35, 27.17], [0.0, 4.28, 27.17], [4.17, 4.28, 25.02], [2.09, 6.31, 25.06], [0.0, 6.35, 25.04], [2.09, 4.29, 22.93], [2.08, 6.35, 22.95], [0.0, 4.3, 22.88], [4.15, 4.24, 20.63], [2.1, 6.51, 20.84], [0.01, 6.33, 20.96], [2.1, 0.15, 31.27], [2.09, 2.21, 31.41], [0.0, 0.14, 31.4], [0.0, 0.14, 29.37], [2.09, 2.2, 29.37], [0.01, 2.21, 29.18], [2.09, 0.14, 27.09], [2.09, 2.21, 27.17], [0.0, 0.14, 27.17], [4.17, 0.14, 25.05], [2.09, 2.21, 25.06], [0.0, 2.21, 25.03], [2.09, 0.13, 22.96], [2.08, 2.21, 22.97], [0.0, 0.1, 22.91], [4.16, 0.13, 20.75], [2.09, 2.13, 20.87], [4.17, 2.19, 21.08]], "relaxed_positions_A": [[4.17, 3.38, 7.04], [4.17, 5.96, 7.05], [4.17, 8.54, 6.99], [4.17, 0.77, 7.07], [2.09, 9.83, 7.62], [2.08, 2.07, 7.53], [2.09, 4.67, 7.63], [2.09, 7.24, 7.62], [0.0, 9.83, 9.19], [4.17, 2.07, 9.19], [4.17, 4.67, 9.16], [4.17, 7.25, 9.2], [2.09, 5.96, 9.86], [2.09, 8.54, 9.85], [2.09, 0.8, 9.85], [2.09, 3.35, 9.84], [0.0, 5.95, 11.35], [0.0, 8.54, 11.37], [4.18, 0.79, 11.36], [4.17, 3.37, 11.35], [2.09, 2.1, 12.05], [2.09, 4.68, 12.05], [2.09, 7.27, 12.06], [2.09, 9.84, 12.06], [0.0, 2.05, 13.55], [0.0, 4.62, 13.55], [0.0, 7.2, 13.55], [0.0, 9.79, 13.56], [2.09, 8.52, 14.23], [2.09, 0.8, 14.26], [2.09, 3.34, 14.25], [2.09, 5.93, 14.26], [0.0, 8.53, 15.76], [0.0, 0.78, 15.77], [4.18, 3.29, 15.8], [4.18, 5.94, 15.79], [2.09, 4.6, 16.36], [2.09, 7.29, 16.45], [2.09, 9.78, 16.43], [2.09, 2.0, 16.64], [-0.0, 4.68, 17.94], [-0.0, 7.25, 18.07], [0.0, 9.76, 18.07], [-0.0, 2.06, 18.28], [2.09, 0.55, 18.9], [2.09, 3.55, 18.66], [2.09, 5.94, 18.42], [2.09, 8.49, 18.94], [4.17, 13.72, 7.04], [4.17, 16.3, 7.05], [4.17, 18.88, 6.99], [4.17, 11.11, 7.07], [2.09, 20.17, 7.62], [2.08, 12.41, 7.53], [2.09, 15.0, 7.63], [2.09, 17.58, 7.62], [0.0, 20.17, 9.19], [4.17, 12.41, 9.19], [4.17, 15.01, 9.16], [4.17, 17.59, 9.2], [2.09, 16.3, 9.86], [2.09, 18.88, 9.85], [2.09, 11.14, 9.85], [2.09, 13.69, 9.84], [0.0, 16.29, 11.35], [0.0, 18.88, 11.37], [4.18, 11.13, 11.36], [4.17, 13.71, 11.35], [2.09, 12.44, 12.05], [2.09, 15.02, 12.05], [2.09, 17.61, 12.06], [2.09, 20.18, 12.06], [0.0, 12.38, 13.55], [0.0, 14.96, 13.55], [0.0, 17.54, 13.55], [0.0, 20.13, 13.56], [2.09, 18.86, 14.24], [2.09, 11.1, 14.24], [2.09, 13.72, 14.26], [2.09, 16.24, 14.26], [0.0, 18.84, 15.8], [4.18, 11.06, 15.76], [0.0, 13.71, 15.79], [0.0, 16.21, 15.78], [2.09, 14.98, 16.55], [2.09, 17.48, 16.4], [2.09, 20.19, 16.37], [2.09, 12.39, 16.36], [0.0, 14.95, 18.23], [0.0, 17.47, 18.0], [0.0, 20.2, 17.95], [0.0, 12.31, 17.92], [2.09, 11.09, 18.46], [2.09, 13.51, 18.59], [2.09, 16.4, 18.92], [2.09, 18.83, 18.34], [2.09, 16.71, 31.32], [2.09, 18.78, 31.45], [0.0, 16.71, 31.44], [0.0, 16.71, 29.42], [2.09, 18.77, 29.41], [0.0, 18.78, 29.23], [2.09, 16.71, 27.14], [2.08, 18.78, 27.21], [0.0, 16.71, 27.21], [4.18, 16.71, 25.1], [2.09, 18.77, 25.12], [0.0, 18.78, 25.07], [2.09, 16.73, 22.99], [2.09, 18.78, 22.99], [0.0, 16.74, 22.98], [4.18, 16.71, 20.81], [2.09, 18.77, 20.84], [0.0, 18.77, 21.05], [2.09, 12.58, 31.32], [2.09, 14.64, 31.45], [0.0, 12.57, 31.44], [0.0, 12.57, 29.42], [2.09, 14.63, 29.41], [0.0, 14.64, 29.23], [2.09, 12.57, 27.14], [2.08, 14.64, 27.21], [0.0, 12.57, 27.21], [0.0, 12.57, 25.06], [2.09, 14.63, 25.11], [0.0, 14.64, 25.05], [2.09, 12.57, 22.94], [2.09, 14.65, 23.03], [0.0, 12.56, 22.94], [4.18, 12.61, 20.63], [2.09, 14.7, 20.94], [0.0, 14.65, 21.15], [2.09, 8.44, 31.32], [2.09, 10.51, 31.45], [0.0, 8.44, 31.44], [0.0, 8.44, 29.42], [2.09, 10.49, 29.41], [0.0, 10.51, 29.23], [2.09, 8.44, 27.14], [2.08, 10.51, 27.21], [0.0, 8.43, 27.21], [0.0, 8.44, 25.12], [2.09, 10.52, 25.11], [0.0, 10.5, 25.05], [2.09, 8.44, 22.97], [2.09, 10.51, 23.0], [0.0, 8.43, 23.0], [4.18, 8.42, 20.89], [2.09, 10.42, 20.89], [0.0, 10.52, 21.04], [2.09, 4.31, 31.32], [2.09, 6.37, 31.45], [0.0, 4.3, 31.44], [0.0, 4.3, 29.42], [2.09, 6.36, 29.41], [0.0, 6.37, 29.23], [2.09, 4.3, 27.14], [2.08, 6.37, 27.21], [0.0, 4.3, 27.21], [4.18, 4.3, 25.07], [2.09, 6.36, 25.11], [0.0, 6.37, 25.05], [2.09, 4.31, 22.95], [2.09, 6.37, 23.0], [0.0, 4.32, 22.95], [4.18, 4.27, 20.7], [2.09, 6.44, 20.87], [0.0, 6.36, 21.07], [2.09, 0.17, 31.32], [2.09, 2.23, 31.45], [0.0, 0.17, 31.44], [0.0, 0.17, 29.42], [2.09, 2.22, 29.41], [0.0, 2.23, 29.23], [2.09, 0.16, 27.14], [2.08, 2.23, 27.21], [0.0, 0.16, 27.21], [4.18, 0.17, 25.1], [2.09, 2.24, 25.11], [0.0, 2.23, 25.05], [2.09, 0.15, 22.99], [2.09, 2.23, 23.03], [0.0, 0.13, 22.99], [4.18, 0.18, 20.85], [2.09, 2.18, 20.93], [4.18, 2.23, 21.16]], "largest_force_eV_per_A": 0.05}, "run_times": ["structure search with the learned potential PET-MAD and D3 (186 atoms): 262 s on 16 vCPUs (AMD EPYC).", "r²SCAN+rVV10 relaxation of a slab in our DFT code, 3 runs (90 to 186 atoms): 173 to 1,957 s each on 16 vCPUs (Intel Xeon).", "r²SCAN+rVV10 single point of a slab in our DFT code (186 atoms): 251 s on 60 vCPUs (AMD EPYC).", "r²SCAN+rVV10 single point of a slab in our DFT code, 2 runs (90 to 96 atoms): 103 to 257 s each on 16 vCPUs (AMD EPYC, Intel Xeon)."]}